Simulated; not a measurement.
{"formula": "YScMn2Ge2C", "space_group": "Cm", "property": "relaxed structure and formation energy", "method": {"name": "r²SCAN", "program": "dft", "known_error": "On magnetic metals in our tests, it missed measured formation enthalpies by 0.08 eV per atom and volumes by 2% on average. Its competing phases and elements may have used any of our builds. Put on one zero, their energies agreed within 0.13 meV per atom in nine of ten, but about one magnetic run in fifty ended in another state."}, "notes": ["A learned potential took the relaxation's first steps, and DFT finished it. No distortion of lower symmetry was looked for, except any that an order of spins or orbitals brings, so the crystal may be unstable against one.", "The hull is built from a list of measured and predicted phases of these elements, in the same method. Most of those were relaxed by a learned potential and then loosely by DFT, which in a few left the potential's cell as it was.", "In our tests the cohesive energies of 22 transition metals missed by 0.4 eV per atom on average, and a compound carries its elements' errors in proportion.", "The states at the Fermi level are averaged over about 0.1 eV.", "A label such as Mn1 counts that element's sites, in the structure's order.", "Our list of phases has no other structure of this formula, so none was compared.", "r²SCAN can give a metal moments that are too large, or that the real one lacks, and can choose the wrong order."], "structure": {"cell": {"a": 10.805, "b": 3.771, "c": 6.937, "beta": 126.14}, "sites": [["Y", "2a", 0, 0, 0], ["Sc", "2a", 0.1273, 0, 0.5612], ["Mn", "2a", 0.3659, 0, 0.2062], ["Mn", "2a", 0.7651, 0, 0.366], ["Ge", "2a", 0.4193, 0, 0.6119], ["Ge", "2a", 0.7067, 0, 0.9458], ["C", "2a", 0.5689, 0, 0.2979]], "relaxed_in": "r²SCAN", "before_relaxation": {"source": "a calculated one from the Open Quantum Materials Database", "space_group": "Cm", "cell": {"a": 10.558, "b": 3.745, "c": 6.822, "beta": 125.6}, "sites": [["Y", "2a", 0, 0, 0], ["Sc", "2a", 0.1283, 0, 0.5725], ["Mn", "2a", 0.3686, 0, 0.2146], ["Mn", "2a", 0.7643, 0, 0.3709], ["Ge", "2a", 0.4147, 0, 0.6051], ["Ge", "2a", 0.7146, 0, 0.969], ["C", "2a", 0.5689, 0, 0.3024]]}}, "values": {"formation_energy_eV_per_atom": -0.605, "energy_above_hull_meV_per_atom": 31, "cohesive_energy_eV_per_atom": 4.89, "band_gap_eV": 0.0, "states_at_fermi_level_per_eV_per_atom": 0.4, "unenhanced_sommerfeld_coefficient_mJ_per_K2_per_mol_of_atoms": 0.95, "density_g_per_cm3": 5.83, "volume_Å3_per_atom": 16.3, "magnetic_order": "ferrimagnetic", "kind_of_order_is_decided_in_this_method": true, "net_moment_μB_per_formula_unit": 0.07, "dimensions_of_bonding": 3, "is_polar": true, "nearest_neighbours_Å": {"Mn–C": 1.88, "Mn–Ge": 2.43, "Sc–C": 2.44, "Y–C": 2.56}, "neighbours": {"Y": "2 C at 2.56 Å (95° apart), 5 Ge (1 at 2.96, 2 at 2.97 and 2 at 3.11 Å), 5 Mn (2 at 3.10, 2 at 3.19 and 1 at 3.32 Å) and 1 Sc at 3.28 Å", "Sc": "2 C at 2.44 Å (101° apart), 5 Ge (2 at 2.95, 1 at 2.96 and 2 at 3.11 Å), 5 Mn (2 at 3.07, 2 at 3.16 and 1 at 3.30 Å) and 1 Y at 3.28 Å", "Mn1": "1 C at 1.89 Å, 3 Ge (2 at 2.47 and 1 at 2.52 Å), 2 Mn at 2.72 Å, 2 Sc at 3.07 Å and 3 Y (2 at 3.19 and 1 at 3.32 Å)", "Mn2": "1 C at 1.88 Å, 3 Ge (2 at 2.43 and 1 at 2.59 Å), 2 Mn at 2.72 Å, 2 Y at 3.10 Å and 3 Sc (2 at 3.16 and 1 at 3.30 Å)", "Ge1": "3 Mn (2 at 2.43 and 1 at 2.52 Å), 1 Ge at 2.55 Å, 3 Sc (1 at 2.96 and 2 at 3.11 Å) and 2 Y at 2.97 Å", "Ge2": "3 Mn (2 at 2.47 and 1 at 2.59 Å), 1 Ge at 2.55 Å, 2 Sc at 2.95 Å and 3 Y (1 at 2.96 and 2 at 3.11 Å)", "C": "2 Mn at 1.88 and 1.89 Å (176° apart), 2 Sc at 2.44 Å and 2 Y at 2.56 Å [CMn₂Sc₂Y₂ octahedron, angles 82 to 101°]"}, "shortest_distances_of_other_pairs_Å": {"Y–Y": 3.77, "Sc–Sc": 3.77}, "lowest_mixture_of_other_formulas": [{"formula": "Sc2Mn2Ge2C", "space_group": "I4/mmm", "share_of_atoms": 0.5, "formation_energy_eV_per_atom": -0.613, "structure_is_from": "Alexandria"}, {"formula": "Y2Mn2Ge2C", "space_group": "C2/m", "share_of_atoms": 0.5, "formation_energy_eV_per_atom": -0.66, "structure_is_from": "Alexandria"}], "energy_above_that_mixture_meV_per_atom": 31}, "notes_on_the_results": {"notes": ["The formation energy is relative to hcp Y (ferromagnetic in r²SCAN, unlike the real metal; the moments lower that metal by about 40 meV per Y atom), hcp Sc (ferromagnetic in r²SCAN, unlike the real metal; the moments lower that metal by about 40 meV per Sc atom), antiferromagnetic δ-Mn (lower in r²SCAN than its usual form), diamond Ge and graphite."]}, "run_times": {"relaxation_and_ground_state": ["The learned potential PET-OMat, first guess at the structure, which DFT may not use (7 atoms): 11 s on 4 vCPUs (AMD EPYC).", "r²SCAN single point, 3 runs (7 atoms): from 16 s (96 k-points, spin-polarised) to 19 s (80 k-points, spin-polarised) on 4 vCPUs (AMD EPYC), summing to 51 s.", "r²SCAN single point, 34 runs (spin-polarised): from 10 s (7 atoms, 432 k-points, light settings) to 46 s (14 atoms, 240 k-points, light settings) on 16 vCPUs (AMD EPYC), summing to 12 min.", "r²SCAN relaxation, 7 runs (spin-polarised): from 24 s (7 atoms, 360 k-points, 6 steps) to 43 s (7 atoms, 360 k-points, 8 steps) on 16 vCPUs (AMD EPYC), summing to 4.1 min.", "r²SCAN single point with band energies (7 atoms, 756 k-points, bands at 482 k-points, spin-polarised): 36 s on 16 vCPUs (AMD EPYC).", "Together these used 4.5 vCPU-hours."]}}